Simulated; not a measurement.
{"formula": "Rb2PdF6", "space_group": "P6_3mc", "property": "phonon spectrum", "method": {"name": "harmonic phonons by finite displacements in r²SCAN", "program": "The DFT code for the forces and phonopy 4.13 for the dynamical matrices, with our own scripts for the force constants, their interpolation and the sums", "known_error": "In our tests of r²SCAN on insulators without moments, the highest optical frequency at Γ, without any longitudinal shift, was typically 1.3% from the measured one (91 crystals) and the entropy at 298 K 1.2% (62), with nine in ten within about 6 and 4%, but one soft polar mode was 30% too low. Those tests had phonopy's usual interpolation, and not this one, which hasn't been tested against measurement. It's least sure for the softest sound waves, which it can make too stiff or too soft, and so for the displacements, above all in layers, chains or molecules."}, "notes": ["The force constants are from frozen waves at 4 distinct wavevectors, on a superlattice that is at least 11 Å across.", "The LO–TO splitting is from Born charges and ε∞ found by perturbation theory with r²SCAN.", "The optical frequencies at Γ are without the shift of the longitudinal modes.", "The sums over the modes are given whether or not the crystal survives to each temperature, and leave out anharmonicity and thermal expansion.", "An instability between the calculated wavevectors could be missed, as could a weak one to a uniform strain.", "The Debye temperature is that of a Debye spectrum with the same mean frequency, and can lie far from the usual one, which rests on the sound waves.", "The remaining notes are on the crystal's structure and ground state.", "In our tests on compounds of Rh, Ir, Pd, Pt or Au with oxygen or a halogen, the gap in r²SCAN was typically 30 to 50% narrower than HSE06's, which may itself be too wide."], "structure": {"cell": {"a": 5.972, "c": 9.681}, "sites": [["Rb", "2a", 0, 0, 0], ["Rb", "2b", "1/3", "2/3", 0.2291], ["Pd", "2b", "1/3", "2/3", 0.8476], ["F", "6c", 0.178, 0.822, 0.7385], ["F", "6c", 0.484, 0.516, 0.9626]], "relaxed_in": "r²SCAN", "starting_structure": "a calculated one from the Materials Cloud three-dimensional crystals database, as copied in the data set Massive Atomic Diversity"}, "values": {"has_imaginary_modes": false, "highest_frequency_cm-1": 624, "optical_frequencies_at_gamma_cm-1": [43, 43, 67, 67, 71, 77, 80, 80, 84, 89, 90, 90, 90, 90, 93, 96, 96, 98, 98, 101, 101, 223, 223, 224, 224, 224, 227, 238, 238, 239, 239, 241, 243, 283, 286, 287, 287, 287, 287, 536, 536, 537, 537, 557, 558, 583, 583, 589, 590, 590, 622], "highest_longitudinal_frequency_at_gamma_cm-1": 624, "frequencies_at_zone_boundary_cm-1": {"A": [28, 28, 28, 28, 48, 48, 75, 75, 75, 75, 78, 78, 90, 90, 90, 90, 92, 92, 99, 99, 99, 99, 115, 115, 224, 224, 224, 224, 226, 226, 238, 238, 238, 238, 242, 242, 286, 286, 287, 287, 287, 287, 536, 536, 536, 536, 558, 558, 587, 587, 587, 587, 623, 623], "M": [46, 47, 53, 55, 63, 65, 66, 67, 72, 75, 84, 84, 85, 87, 90, 93, 95, 98, 98, 102, 104, 107, 109, 111, 214, 219, 219, 220, 231, 232, 236, 238, 244, 244, 246, 247, 278, 280, 286, 287, 293, 297, 536, 537, 542, 542, 556, 556, 583, 585, 590, 591, 605, 619], "L": [48, 48, 49, 49, 64, 64, 68, 68, 72, 72, 85, 85, 86, 86, 89, 89, 100, 100, 102, 102, 106, 106, 107, 107, 216, 216, 219, 219, 231, 231, 237, 237, 244, 244, 246, 246, 280, 280, 287, 287, 295, 295, 536, 536, 543, 543, 556, 556, 584, 584, 587, 587, 614, 614]}, "dispersion_cm-1": {"(ζ, 0, 0)": {"ζ = 0": [0, 0, 0, 43, 43, 67, 67, 71, 77, 81, 84, 84, 89, 90, 90, 90, 90, 93, 96, 96, 98, 98, 101, 132, 223, 224, 224, 224, 224, 227, 238, 238, 239, 239, 241, 243, 283, 286, 287, 287, 287, 291, 536, 536, 537, 538, 557, 558, 583, 589, 590, 590, 622, 623], "ζ = 1/4*": [27, 28, 50, 50, 57, 64, 68, 68, 75, 77, 80, 81, 85, 87, 89, 92, 95, 96, 97, 99, 103, 103, 105, 124, 219, 221, 222, 222, 228, 229, 237, 238, 241, 241, 244, 245, 280, 283, 286, 287, 291, 293, 535, 537, 539, 540, 557, 557, 584, 586, 590, 597, 607, 621], "ζ = 1/2": [46, 47, 53, 55, 63, 65, 66, 67, 72, 75, 84, 84, 85, 87, 90, 93, 95, 98, 98, 102, 104, 107, 109, 111, 214, 219, 219, 220, 231, 232, 236, 238, 244, 244, 246, 247, 278, 280, 286, 287, 293, 297, 536, 537, 542, 542, 556, 556, 583, 585, 590, 591, 605, 619]}, "(ζ, ζ, 0)": {"ζ = 0": [0, 0, 0, 43, 43, 67, 67, 71, 77, 81, 84, 84, 89, 90, 90, 90, 90, 93, 96, 96, 98, 98, 101, 132, 223, 224, 224, 224, 224, 227, 238, 238, 239, 239, 241, 243, 283, 286, 287, 287, 287, 291, 536, 536, 537, 538, 557, 558, 583, 589, 590, 590, 622, 623], "ζ = 1/3*": [54, 54, 61, 61, 61, 61, 66, 70, 70, 73, 82, 82, 87, 87, 90, 95, 97, 99, 99, 105, 105, 107, 107, 107, 216, 216, 224, 226, 227, 227, 238, 240, 240, 240, 247, 247, 278, 278, 289, 292, 292, 294, 535, 535, 541, 542, 555, 555, 587, 587, 592, 601, 601, 608], "ζ = 1/2": [46, 47, 53, 55, 63, 65, 66, 67, 72, 75, 84, 84, 85, 87, 90, 93, 95, 98, 98, 102, 104, 107, 109, 111, 214, 219, 219, 220, 231, 232, 236, 238, 244, 244, 246, 247, 278, 280, 286, 287, 293, 297, 536, 537, 542, 542, 556, 556, 583, 585, 590, 591, 605, 619]}, "(0, 0, ζ)": {"ζ = 0": [0, 0, 0, 43, 43, 67, 67, 77, 77, 81, 81, 84, 89, 90, 90, 90, 90, 96, 96, 98, 98, 101, 101, 122, 223, 223, 224, 224, 224, 227, 238, 238, 239, 239, 241, 243, 286, 287, 287, 287, 287, 287, 536, 536, 537, 537, 557, 558, 583, 583, 590, 590, 622, 624], "ζ = 1/4*": [14, 14, 25, 38, 38, 69, 70, 70, 77, 79, 79, 79, 90, 90, 90, 90, 90, 95, 98, 98, 101, 101, 105, 120, 223, 223, 224, 224, 225, 227, 238, 238, 239, 239, 242, 243, 286, 287, 287, 287, 287, 287, 536, 536, 537, 537, 558, 558, 584, 584, 589, 589, 622, 623], "ζ = 1/2": [28, 28, 28, 28, 48, 48, 75, 75, 75, 75, 78, 78, 90, 90, 90, 90, 92, 92, 99, 99, 99, 99, 115, 115, 224, 224, 224, 224, 226, 226, 238, 238, 238, 238, 242, 242, 286, 286, 287, 287, 287, 287, 536, 536, 536, 536, 558, 558, 587, 587, 587, 587, 623, 623]}}, "density_of_states": {"bin_width_cm-1": 40, "percent_of_modes": [2, 18, 24, 0, 0, 15, 9, 9, 0, 0, 0, 0, 0, 11, 7, 4]}, "mean_frequency_cm-1": 246, "mean_frequency_by_element_cm-1": {"Rb": 80, "Pd": 273, "F": 297}, "debye_temperature_of_the_mean_frequency_K": 472, "widest_gap_cm-1": 238, "branch_groups": [{"branches": 24, "range_cm-1": [0, 132], "kinetic_energy_percent": {"Rb": 50, "F": 37, "Pd": 13}}, {"branches": 12, "range_cm-1": [214, 247], "kinetic_energy_percent": {"F": 99}}, {"branches": 6, "range_cm-1": [278, 297], "kinetic_energy_percent": {"F": 84, "Pd": 16}}, {"branches": 4, "range_cm-1": [535, 543], "kinetic_energy_percent": {"F": 99}}, {"branches": 2, "range_cm-1": [555, 558], "kinetic_energy_percent": {"F": 99}}, {"branches": 6, "range_cm-1": [583, 624], "kinetic_energy_percent": {"F": 69, "Pd": 31}}], "zero_point_energy_meV_per_atom": 45.7, "vibrational_free_energy_meV_per_atom": {"50 K": 45, "100 K": 41, "200 K": 22, "298 K": -5, "600 K": -129, "1000 K": -351}, "vibrational_entropy_J_per_K_mol_atoms": {"50 K": 4.6, "100 K": 11.8, "200 K": 22.8, "298 K": 30.9, "600 K": 46.8, "1000 K": 59.2}, "isochoric_heat_capacity_J_per_K_mol_atoms": {"50 K": 7.6, "100 K": 13.1, "200 K": 18.7, "298 K": 21.4, "600 K": 23.9, "1000 K": 24.5}, "isochoric_specific_heat_at_298_K_J_per_g_K": 0.491, "mean_on_site_force_constant_N_per_m": {"Rb": 35, "Pd": 806, "F": 136}, "rms_displacement_along_one_axis_at_298_K_Å": {"Rb": 0.14, "Pd": 0.112, "F": 0.152}, "rms_displacement_along_one_axis_at_0_K_Å": {"Rb": 0.052, "Pd": 0.039, "F": 0.071}, "rms_displacement_by_axis_at_298_K_Å": {"Rb": {"c": 0.147, "perpendicular to c": 0.137}, "Pd": {"c": 0.118, "perpendicular to c": 0.11}, "F": {"c": 0.158, "perpendicular to c": 0.149}}}, "ground_state": {"method": "r²SCAN", "program": "dft", "energy_above_hull_meV_per_atom": 0, "magnetic_order": "none"}, "notes_on_the_results": {"notes": ["For the interpolation, each force constant, apart from the dipoles' part, which is summed by Ewald's method, is shared among its pair's periodic images, with weights that fall as the seventh power of their distance, and the shares are then adjusted to meet Born and Huang's conditions of rotational invariance and zero stress. That leaves the modes at the superlattice's own wavevectors as they were calculated.", "The zone's boundary is listed only where a wave doubles the cell. The softest mode there has 42% of its kinetic energy on Rb, 30% on F and 28% on Pd, and moves the atoms mostly perpendicular to c.", "The dispersion's lines are in the reciprocal axes of the conventional cell, and run from Γ up to the wave that doubles the primitive cell. A point with * is interpolated, which is least sure for the lowest branches, and can make a real mode imaginary, or an imaginary one real. At ζ = 0 the longitudinal modes have their shift for that direction."]}, "run_times": {"this_property": ["r²SCAN single point (18 atoms, 144 k-points): 27 s on 4 vCPUs (AMD EPYC).", "r²SCAN single point, 53 runs: from 15 s (18 atoms, 144 k-points) to 46 s (36 atoms, 72 k-points) on 16 vCPUs (AMD EPYC), summing to 29 min.", "r²SCAN DFPT permittivity and Born charges with their ground state (18 atoms, 75 k-points, further k-points of its own for the field's response): 16 s on 16 vCPUs (AMD EPYC).", "phonopy, phonon spectrum and thermal properties from given force constants (18 atoms): 3 s on 4 vCPUs (AMD EPYC).", "phonopy, phonon spectrum and thermal properties from given force constants (18 atoms): 22 s on 1 vCPU (Intel Xeon).", "phonopy, phonon density of states from given force constants (18 atoms): 6 s on 1 vCPU (Intel Xeon).", "phonopy, phonon dispersion from given force constants (18 atoms): 1 s on 1 vCPU (Intel Xeon).", "Together these used 7.9 vCPU-hours."]}}